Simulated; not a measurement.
{"formula": "SnN2Se2", "space_group": "C2/m", "property": "electric field gradients and quadrupole couplings", "method": {"name": "r²SCAN+rVV10", "program": "dft", "known_error": "In our tests on 74 crystals, 83 quadrupole couplings of various elements lay typically 10% from the measured ones, and within 25% four times in five, though small ones can be far off."}, "notes": ["The gradients are for atoms at rest. Vzz is the tensor's principal value of largest size. A coupling is the size of eQVzz/h, for the isotope's tabulated quadrupole moment Q (Stone, IAEA, INDC(NDS)-0833, 2021).", "Spin–orbit coupling is left out, which can move the gradients at and beside Sn. In our tests it moved some heavy elements' by next to nothing, and Bi's in Bi₂Se₃ by over half."], "caution": "The crystal's structure or ground state is in some doubt; see the notes after the results.", "structure": {"cell": {"a": 6.612, "b": 3.814, "c": 9.873, "beta": 97.88}, "sites": [["Sn", "2a", 0, 0, 0], ["N", "4i", 0.0544, 0, 0.463], ["Se", "4i", 0.3662, 0, 0.1611]], "relaxed_in": "r²SCAN+rVV10", "starting_structure": "a calculated one from the Alexandria database"}, "values": {"sites": {"Sn": {"Vzz_1e21_V_per_m2": -0.26, "asymmetry": 0.11}, "N": {"Vzz_1e21_V_per_m2": -11.4, "asymmetry": 0.01, "Vzz_axis": "towards a neighbouring N", "isotope": "14N", "quadrupole_coupling_size_MHz": 5.65, "highest_NQR_line_MHz": 4.25}, "Se": {"Vzz_1e21_V_per_m2": -8.58, "asymmetry": 0.01}}}, "ground_state": {"method": "r²SCAN+rVV10", "program": "dft", "energy_above_hull_meV_per_atom": 16, "magnetic_order": "none"}, "notes_on_the_results": {"notes": ["By Löwdin's projections, N's p orbital along the axis of Vzz holds 1.35 electrons, and the two across it 0.99 each on average. These counts move charge from anions to cations, so they compare only between sites with like neighbours, and to about 0.03 electron. In our tests such counts followed large changes of a gradient, but not always those of about 10%.", "The remaining notes are on the crystal's structure and ground state.", "At its size, the gap in r²SCAN+rVV10 is typically 20 to 40% too narrow, by our tests, and can be under half the real one."]}, "run_times": {"this_property": ["r²SCAN+rVV10 single point with electric field gradients (5 atoms, 300 k-points): 11 s on 4 vCPUs (AMD EPYC).", "r²SCAN+rVV10 single point (5 atoms, 300 k-points): 14 s on 4 vCPUs (AMD EPYC).", "Together these used 1.7 vCPU-minutes."]}}